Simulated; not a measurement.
{"formula": "TlICl4", "space_group": "Fddd", "property": "effective masses", "method": {"name": "r²SCAN+rVV10 without spin–orbit coupling or phonons, as the bare bands' conductivity masses, averaged over each edge's carriers at 300 K", "program": "The DFT code and BoltzTraP2 26.3.1", "known_error": "In our tests against HSE06 with spin–orbit coupling, r²SCAN's mean masses were 8% off for the electrons of 12 semiconductors and 13% off for the holes of nine, which were mostly too light."}, "notes": ["A carrier's mass is the harmonic mean over directions.", "The distance to the next band is the least at one k-point, among the states within 0.1 eV of the edge.", "Spin–orbit coupling on its heavy atoms can change the masses markedly.", "Coordinates of k are in the reciprocal axes of the conventional cell.", "The remaining notes are on the crystal's structure and ground state.", "The gap of a halide in r²SCAN+rVV10 is typically 25 to 35% too narrow, by our tests.", "With spin–orbit coupling a gap in r²SCAN+rVV10 is usually too narrow, so it needn't be nearer the real one than the gap without."], "values": {"electron_mass_mₑ": 0.8, "electron_masses_by_direction_mₑ": {"along c": 0.39, "along a": 1.0, "along b": 4.7}, "electron_density_of_states_mass_mₑ": 2.2, "effective_density_of_conduction_states_at_300_K_per_cm3": 8.3e+19, "conduction_bottom_at": "zone-boundary point k = (0, 0, 1)", "distance_to_the_next_conduction_band_eV": 0.0, "hole_mass_mₑ": 2.6, "hole_masses_by_direction_mₑ": {"along c": 1.9, "along b": 2.2, "along a": 6.1}, "hole_density_of_states_mass_mₑ": 4.2, "effective_density_of_valence_states_at_300_K_per_cm3": 2.1e+20, "valence_top_at": "near k = (0, 0.48, 0)", "distance_to_the_next_valence_band_eV": 0.29}, "structure": {"origin_choice": 2, "cell": {"a": 8.964, "b": 12.413, "c": 13.624}, "sites": [["Tl", "8a", 0.125, 0.125, 0.125], ["I", "8b", 0.125, 0.125, 0.625], ["Cl", "32h", 0.0723, 0.3612, 0.0068]], "relaxed_in": "r²SCAN+rVV10", "starting_structure": "a calculated one from the Alexandria database"}, "ground_state": {"method": "r²SCAN+rVV10", "program": "dft", "energy_above_hull_meV_per_atom": 60, "magnetic_order": "none"}, "notes_on_the_results": {"notes": ["Two bands meet at the conduction bottom, to within 5 meV."]}, "run_times": {"this_property": ["r²SCAN+rVV10 single point with band energies, 6 runs (12 atoms, 3×3×3 k-mesh): from 9 s (bands at 252 k-points) to 29 s (bands at 320 k-points) on 16 vCPUs, summing to 96 s.", "r²SCAN+rVV10 single point with band energies (12 atoms, 3×3×3 k-mesh, bands at 2 k-points): 8 s on 4 vCPUs (Intel Xeon).", "BoltzTraP2, band interpolation and Boltzmann transport (12 atoms, 6 bands, 536 irreducible k-points): 20 s on 4 vCPUs (Intel Xeon).", "Together these used 27 vCPU-minutes."]}}